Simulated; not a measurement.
{"formula": "KAsO3", "space_group": "P2_12_12_1", "property": "phonon spectrum", "method": {"name": "harmonic phonons by finite displacements in r²SCAN", "program": "The DFT code for the forces and phonopy 4.13 for the dynamical matrices, with our own scripts for the force constants, their interpolation and the sums", "known_error": "In our tests of r²SCAN on insulators without moments, the highest optical frequency at Γ, without any longitudinal shift, was typically 1.3% from the measured one (91 crystals) and the entropy at 298 K 1.2% (62), with nine in ten within about 6 and 4%, but one soft polar mode was 30% too low. Those tests had phonopy's usual interpolation, and not this one, which hasn't been tested against measurement. It's least sure for the softest sound waves, which it can make too stiff or too soft, and so for the displacements, above all in layers, chains or molecules."}, "notes": ["The force constants are from frozen waves at 8 distinct wavevectors, on a superlattice that is at least 9 Å across.", "The LO–TO splitting is from Born charges and ε∞ found by perturbation theory with r²SCAN.", "The optical frequencies at Γ are without the shift of the longitudinal modes.", "On a superlattice under 10 Å across the displacements may be off by 5% or more, since it has few of the long waves on which they rest.", "The sums over the modes are given whether or not the crystal survives to each temperature, and leave out anharmonicity and thermal expansion.", "An instability between the calculated wavevectors could be missed, as could a weak one to a uniform strain.", "The Debye temperature is that of a Debye spectrum with the same mean frequency, and can lie far from the usual one, which rests on the sound waves.", "Wavevectors q are in the reciprocal axes of the conventional cell.", "The remaining notes are on the crystal's structure and ground state.", "A real form can lie above another if it is made at high pressure or temperature. DFT can also misrank two forms, as r²SCAN puts rutile above anatase, and hcp Co above bcc.", "The gap in r²SCAN is typically 20 to 30% too narrow, by our tests."], "structure": {"cell": {"a": 4.601, "b": 5.917, "c": 12.908}, "sites": [["K", "4a", 0.2109, 0.1836, 0.141], ["As", "4a", 0.1623, 0.809, 0.922], ["O", "4a", 0.2117, 0.2794, 0.5459], ["O", "4a", 0.2218, 0.0802, 0.9081], ["O", "4a", 0.2314, 0.6216, 0.832]], "relaxed_in": "r²SCAN", "starting_structure": "a calculated one from the Materials Project"}, "values": {"has_imaginary_modes": false, "highest_frequency_cm-1": 987, "optical_frequencies_at_gamma_cm-1": [23, 33, 48, 60, 67, 70, 72, 92, 98, 100, 101, 102, 109, 110, 125, 128, 132, 142, 143, 144, 148, 179, 190, 200, 201, 231, 235, 266, 268, 287, 288, 311, 312, 312, 332, 353, 355, 355, 365, 388, 389, 482, 482, 585, 598, 696, 696, 799, 832, 880, 891, 906, 907, 945, 949, 949, 954], "highest_longitudinal_frequency_at_gamma_cm-1": 987, "frequencies_at_zone_boundary_cm-1": {"q = (0, 0, 1/2)": [17, 17, 22, 22, 41, 41, 61, 61, 74, 74, 95, 95, 103, 103, 106, 106, 114, 114, 136, 136, 144, 144, 151, 151, 186, 186, 201, 201, 233, 233, 267, 267, 288, 288, 312, 312, 336, 336, 355, 355, 361, 361, 388, 388, 482, 482, 598, 598, 696, 696, 832, 832, 892, 892, 906, 906, 946, 946, 956, 956], "q = (0, 1/2, 1/2)": [32, 32, 54, 54, 58, 58, 64, 64, 88, 88, 89, 89, 94, 94, 105, 105, 111, 111, 140, 140, 148, 148, 150, 150, 183, 183, 200, 200, 230, 230, 264, 264, 289, 289, 313, 313, 322, 322, 354, 354, 355, 355, 401, 401, 482, 482, 588, 588, 696, 696, 804, 804, 880, 880, 907, 907, 959, 959, 979, 979], "q = (0, 1/2, 0)": [39, 39, 47, 47, 56, 56, 68, 68, 82, 82, 91, 91, 94, 94, 108, 108, 113, 113, 136, 136, 144, 144, 156, 156, 181, 181, 200, 200, 230, 230, 264, 264, 288, 288, 312, 312, 324, 324, 354, 354, 355, 355, 401, 401, 482, 482, 588, 588, 696, 696, 804, 804, 880, 880, 907, 907, 959, 959, 980, 980], "q = (1/2, 0, 0)": [39, 39, 62, 62, 70, 70, 75, 75, 85, 85, 88, 88, 100, 100, 104, 104, 120, 120, 127, 127, 131, 131, 148, 148, 201, 201, 205, 205, 238, 238, 246, 246, 308, 308, 328, 328, 338, 338, 348, 348, 360, 360, 361, 361, 560, 560, 561, 561, 771, 771, 778, 778, 891, 891, 894, 894, 946, 946, 948, 948], "q = (1/2, 0, 1/2)": [51, 51, 51, 51, 72, 72, 74, 74, 85, 85, 85, 85, 103, 103, 106, 106, 123, 123, 124, 124, 138, 138, 140, 140, 200, 200, 206, 206, 240, 240, 244, 244, 315, 315, 317, 317, 345, 345, 345, 345, 361, 361, 361, 361, 560, 560, 560, 560, 772, 772, 777, 777, 892, 892, 894, 894, 946, 946, 947, 947], "q = (1/2, 1/2, 0)": [54, 54, 62, 62, 68, 68, 69, 69, 77, 77, 79, 79, 110, 110, 110, 110, 123, 123, 124, 124, 136, 136, 143, 143, 200, 200, 200, 200, 243, 243, 246, 246, 311, 311, 311, 311, 338, 338, 344, 344, 368, 368, 371, 371, 559, 559, 559, 559, 765, 765, 766, 766, 891, 891, 892, 892, 954, 954, 956, 956], "q = (1/2, 1/2, 1/2)": [54, 54, 54, 54, 70, 70, 70, 70, 81, 81, 81, 81, 108, 108, 108, 108, 126, 126, 126, 126, 138, 138, 138, 138, 200, 200, 200, 200, 245, 245, 245, 245, 311, 311, 311, 311, 341, 341, 341, 341, 370, 370, 370, 370, 559, 559, 559, 559, 766, 766, 766, 766, 892, 892, 892, 892, 955, 955, 955, 955]}, "dispersion_cm-1": {"(ζ, 0, 0)": {"ζ = 0": [0, 0, 0, 23, 33, 48, 60, 68, 70, 72, 92, 98, 100, 102, 104, 109, 115, 125, 128, 133, 142, 144, 145, 148, 179, 191, 200, 201, 231, 235, 266, 268, 289, 307, 311, 312, 332, 347, 353, 355, 355, 379, 388, 389, 482, 514, 585, 598, 696, 771, 799, 832, 880, 891, 906, 910, 945, 949, 949, 954], "ζ = 1/4*": [37, 42, 45, 50, 57, 62, 64, 65, 73, 75, 89, 94, 104, 113, 114, 115, 116, 122, 126, 128, 131, 136, 137, 149, 180, 188, 206, 210, 232, 237, 252, 258, 301, 313, 318, 324, 329, 342, 348, 349, 361, 361, 380, 382, 517, 532, 579, 588, 733, 771, 791, 807, 883, 889, 902, 905, 945, 947, 948, 951], "ζ = 1/2": [39, 39, 62, 62, 70, 70, 75, 75, 85, 85, 88, 88, 100, 100, 104, 104, 120, 120, 127, 127, 131, 131, 148, 148, 201, 201, 205, 205, 238, 238, 246, 246, 308, 308, 328, 328, 338, 338, 348, 348, 360, 360, 361, 361, 560, 560, 561, 561, 771, 771, 778, 778, 891, 891, 894, 894, 946, 946, 948, 948]}, "(0, ζ, 0)": {"ζ = 0": [0, 0, 0, 23, 33, 50, 60, 67, 70, 72, 92, 100, 101, 101, 102, 110, 121, 125, 128, 132, 142, 143, 144, 173, 179, 190, 200, 201, 231, 235, 266, 268, 287, 289, 311, 312, 312, 336, 353, 355, 356, 365, 389, 404, 482, 482, 585, 599, 696, 696, 799, 837, 880, 895, 906, 907, 945, 949, 954, 987], "ζ = 1/4*": [21, 34, 36, 42, 45, 52, 64, 67, 71, 75, 92, 97, 98, 99, 104, 111, 114, 119, 132, 138, 142, 144, 148, 167, 180, 186, 200, 201, 230, 233, 264, 267, 288, 289, 312, 312, 316, 331, 354, 354, 355, 357, 398, 403, 482, 482, 585, 594, 696, 696, 799, 822, 879, 884, 907, 907, 952, 955, 965, 986], "ζ = 1/2": [39, 39, 47, 47, 56, 56, 68, 68, 82, 82, 91, 91, 94, 94, 108, 108, 113, 113, 136, 136, 144, 144, 156, 156, 181, 181, 200, 200, 230, 230, 264, 264, 288, 288, 312, 312, 324, 324, 354, 354, 355, 355, 401, 401, 482, 482, 588, 588, 696, 696, 804, 804, 880, 880, 907, 907, 959, 959, 980, 980]}, "(0, 0, ζ)": {"ζ = 0": [0, 0, 0, 25, 33, 48, 60, 67, 72, 82, 92, 98, 101, 102, 103, 109, 110, 125, 128, 132, 143, 144, 148, 159, 179, 190, 201, 201, 231, 235, 266, 268, 287, 289, 311, 312, 332, 343, 353, 355, 356, 365, 388, 389, 482, 482, 598, 598, 696, 696, 832, 832, 891, 892, 906, 907, 945, 949, 954, 958], "ζ = 1/4*": [9, 12, 20, 23, 31, 48, 60, 67, 69, 80, 93, 97, 102, 103, 104, 108, 111, 120, 133, 134, 143, 144, 149, 156, 181, 189, 201, 201, 232, 234, 266, 268, 287, 288, 311, 312, 333, 341, 354, 355, 357, 364, 388, 389, 482, 482, 598, 598, 696, 696, 832, 832, 891, 892, 906, 907, 945, 948, 955, 958], "ζ = 1/2": [17, 17, 22, 22, 41, 41, 61, 61, 74, 74, 95, 95, 103, 103, 106, 106, 114, 114, 136, 136, 144, 144, 151, 151, 186, 186, 201, 201, 233, 233, 267, 267, 288, 288, 312, 312, 336, 336, 355, 355, 361, 361, 388, 388, 482, 482, 598, 598, 696, 696, 832, 832, 892, 892, 906, 906, 946, 946, 956, 956]}}, "density_of_states": {"bin_width_cm-1": 50, "percent_of_modes": [5, 15, 19, 4, 8, 4, 11, 8, 0, 1, 2, 4, 0, 0, 2, 3, 1, 5, 4, 5]}, "mean_frequency_cm-1": 346, "mean_frequency_by_element_cm-1": {"K": 113, "As": 309, "O": 436}, "debye_temperature_of_the_mean_frequency_K": 664, "widest_gap_cm-1": 97, "branch_groups": [{"branches": 28, "range_cm-1": [0, 212], "kinetic_energy_percent": {"K": 42, "O": 36, "As": 22}}, {"branches": 4, "range_cm-1": [230, 268], "kinetic_energy_percent": {"O": 82, "As": 16}}, {"branches": 12, "range_cm-1": [287, 404], "kinetic_energy_percent": {"O": 78, "As": 21}}, {"branches": 4, "range_cm-1": [482, 599], "kinetic_energy_percent": {"O": 76, "As": 24}}, {"branches": 4, "range_cm-1": [696, 837], "kinetic_energy_percent": {"O": 91}}, {"branches": 4, "range_cm-1": [879, 910], "kinetic_energy_percent": {"O": 92}}, {"branches": 4, "range_cm-1": [945, 987], "kinetic_energy_percent": {"O": 75, "As": 25}}], "zero_point_energy_meV_per_atom": 64.4, "vibrational_free_energy_meV_per_atom": {"50 K": 64, "100 K": 60, "200 K": 45, "298 K": 22, "600 K": -84, "1000 K": -280}, "vibrational_entropy_J_per_K_mol_atoms": {"50 K": 3.7, "100 K": 9.5, "200 K": 18.9, "298 K": 26.0, "600 K": 40.8, "1000 K": 52.9}, "isochoric_heat_capacity_J_per_K_mol_atoms": {"50 K": 6.0, "100 K": 11.0, "200 K": 16.3, "298 K": 19.1, "600 K": 22.8, "1000 K": 24.1}, "isochoric_specific_heat_at_298_K_J_per_g_K": 0.591, "mean_on_site_force_constant_N_per_m": {"K": 33, "As": 769, "O": 267}, "rms_displacement_along_one_axis_at_298_K_Å": {"K": 0.158, "As": 0.118, "O": 0.171}, "rms_displacement_along_one_axis_at_0_K_Å": {"K": 0.067, "As": 0.043, "O": 0.073}, "rms_displacement_by_axis_at_298_K_Å": {"K": {"a": 0.151, "b": 0.154, "c": 0.169}, "As": {"a": 0.101, "b": 0.13, "c": 0.121}, "O": {"a": 0.141, "b": 0.185, "c": 0.184}}}, "measured": ["Measured on KAsO3 (phase not stated): heat capacity 25.3 cal/(mol K), or 21.2 J/(K·mol of atoms) (290 to 372 K).", "Measured on KAsO3 (phase not stated): heat capacity 25.3 cal/(mol K) (290 to 372 K)."], "ground_state": {"method": "r²SCAN", "program": "dft", "energy_above_hull_meV_per_atom": 10, "magnetic_order": "none"}, "notes_on_the_results": {"notes": ["For the interpolation, each force constant, apart from the dipoles' part, which is summed by Ewald's method, is shared among its pair's periodic images, with weights that fall as the seventh power of their distance, and the shares are then adjusted to meet Born and Huang's conditions of rotational invariance and zero stress. That leaves the modes at the superlattice's own wavevectors as they were calculated.", "The zone's boundary is listed only where a wave doubles the cell. The softest mode there has 48% of its kinetic energy on As, 30% on O and 22% on K, and moves the atoms mostly along b.", "The dispersion's lines are in the reciprocal axes of the conventional cell, and run from Γ up to the wave that doubles the primitive cell. A point with * is interpolated, which is least sure for the lowest branches, and can make a real mode imaginary, or an imaginary one real. At ζ = 0 the longitudinal modes have their shift for that direction. On a superlattice under 10 Å across, a low mode with * can be off by half or more, as one was in our test of HfVGe.", "The remaining notes are on the crystal's structure and ground state.", "The crystal lies 10 meV per atom above another structure of this formula, a measured one (COD 4511758) in space group Pbcn."]}, "run_times": {"this_property": ["r²SCAN single point (20 atoms, 48 k-points): 53 s on 4 vCPUs (Intel Xeon).", "r²SCAN single point, 135 runs: from 10 s (20 atoms, 48 k-points) to 85 s (40 atoms, 24 k-points) on 16 vCPUs, summing to 59 min.", "r²SCAN DFPT permittivity and Born charges with their ground state (20 atoms, 24 k-points, further k-points of its own for the field's response): 38 s on 4 vCPUs (Intel Xeon 6975P-C).", "phonopy, phonon spectrum and thermal properties from given force constants (20 atoms): 5 s on 4 vCPUs (AMD EPYC).", "phonopy, phonon spectrum and thermal properties from given force constants (20 atoms): 29 s on 1 vCPU (Intel Xeon).", "phonopy, phonon density of states from given force constants (20 atoms): 5 s on 1 vCPU (Intel Xeon).", "phonopy, phonon dispersion from given force constants (20 atoms): 1 s on 1 vCPU (Intel Xeon).", "Together these used 16 vCPU-hours."]}}